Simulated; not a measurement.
{"formula": "TbIrIn", "space_group": "P-62m", "property": "surface energy and work function", "of": {"face": "(1 1 -2 1)", "terminations": ["IrIn, with Tb at 0.49 Å beneath it as cut", "2 Ir, with 2 Tb at 0.25 Å beneath it as cut"]}, "method": {"name": "r²SCAN on a slab", "program": "our DFT code", "known_error": "In our r²SCAN tests, work functions were 0.2 eV too low on average and up to 0.7 (37 faces of 16 crystals), and five elements' mean surface energies within 21% of measurement; compounds' are untested."}, "notes": ["The surface stress is rough: in our test on one face of a metal, it went from 0.8 to 1.9 N/m with the mesh and the thickness.", "The cut breaks 12.8 Tb–In (3.21 to 3.32 Å), 9.9 Tb–Ir (3.01 to 3.04 Å), 7.1 Ir–In (2.75 to 2.82 Å) and 2.8 In–In (3.30 Å) bonds per nm², for the two new faces together.", "The slab's two sides differ, so its energy and stress are their means, and any pair of numbers is in the order of the terminations.", "The slab is bare and stoichiometric. A learned potential (PET-OMat) chose its cut and starting positions, from which r²SCAN relaxed it, with its middle held. A reconstruction may have been missed, and no other thickness was tried.", "The values leave out spin–orbit coupling.", "The remaining notes are on the crystal's structure and ground state.", "Tb is calculated as trivalent, with its 4f electrons held in the core, so their moment and levels are left out. Its PAW file is pslibrary's, regenerated with an added f projector that was set by agreement with VASP.", "The ground state's values with spin–orbit coupling are our DFT code's without it, plus the changes that VASP finds in r²SCAN, since our DFT code can't add it with our PAW files that hold 4f electrons in the core."], "structure": {"cell": {"a": 7.461, "c": 3.969}, "sites": [["Tb", "3f", 0.4071, 0, 0], ["Ir", "1a", 0, 0, 0], ["Ir", "2d", "1/3", "2/3", 0.5], ["In", "3g", 0.7448, 0, 0.5]], "relaxed_in": "r²SCAN", "starting_structure": "a calculated one from the Materials Project", "slab": {"atoms": 36, "thickness_A": 10.9, "surface_cell": {"a": 8.45, "b": 8.45, "gamma": 99.7}}}, "values": {"mean_surface_energy_J_per_m2": 1.2, "work_function_eV": [3.95, 3.74], "mean_tensile_surface_stress_averaged_over_directions_N_per_m": 1.3, "outer_atoms_move_out_from_slab_middle_A": [{"Ir": -0.13, "In": 0.07}, {"Ir": -0.31}]}, "ground_state": {"method": "r²SCAN", "program": "our DFT code", "energy_above_hull_meV_per_atom": 0, "magnetic_order_without_4f_moments": "none"}, "run_times": {"this_property": ["The learned potential PET-OMat, first guess at the structure, which DFT may not use (9 atoms): 10 s on 4 vCPUs (AMD EPYC).", "The learned potential PET-OMat, screening and relaxations of candidate slabs, 3 runs (at most 112 atoms): from 21 s (1 face) to 2.6 min (10 faces) on 16 vCPUs (AMD EPYC), summing to 3.7 min.", "Our DFT code, r²SCAN relaxation in a fixed cell, 3 runs (cell with vacuum): from 28 s (18 atoms, 50 k-points, 5 steps) to 69 s (36 atoms, 25 k-points, 5 steps) on 16 vCPUs (AMD EPYC), summing to 2.1 min.", "Our DFT code, r²SCAN single point, 3 runs (cell with vacuum): from 28 s (27 atoms, 64 k-points) to 62 s (36 atoms, 49 k-points) on 16 vCPUs (AMD EPYC), summing to 2.2 min.", "Our DFT code, r²SCAN single point, 3 runs (9 atoms): from 39 s (1,088 k-points) to 2.6 min (1,232 k-points) on 4 vCPUs (AMD EPYC), summing to 5.7 min.", "Together these used 2.5 vCPU-hours.", "These runs were for 3 cuts of its faces together."]}}